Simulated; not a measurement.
{"formula": "Pd3IrSe8", "space_group": "R-3m", "property": "Bader charges", "method": {"name": "r²SCAN+rVV10, with Bader's analysis of the density", "program": "our DFT code", "known_error": "In our tests on over 100 crystals, our DFT code's and VASP's mean charges of an element differed by 0.01 e in the median, and by about 0.3 e at most, in perchlorates, where our DFT code's match a calculation with all the electrons."}, "notes": ["A Bader charge is not an oxidation state: in a salt it's usually smaller, and in an alloy it also counts how the atoms share the space.", "Our own script averages the atoms' charges, and gives any maximum of the density on a bond between two like atoms of a non-metal or metalloid to those atoms.", "Electrons between the atoms, as in an electride, count as an atom's unless the density has a maximum there.", "The values leave out spin–orbit coupling."], "structure": {"cell": {"a": 7.37, "c": 16.496}, "sites": [["Pd", "9d", 0.5, 0, 0.5], ["Ir", "3b", 0, 0, 0.5], ["Se", "6c", 0, 0, 0.2464], ["Se", "18h", 0.1646, 0.8354, 0.5798]], "relaxed_in": "r²SCAN+rVV10", "starting_structure": "a calculated one from the Alexandria database"}, "values": {"mean_charges_e": {"Pd": 0.3, "Ir": 0.29, "Se": -0.15}, "mean_basin_volumes_Å3": {"Pd": 15.4, "Ir": 17.0, "Se": 24.4}}, "ground_state": {"method": "r²SCAN+rVV10", "program": "our DFT code", "energy_above_hull_meV_per_atom": 50, "magnetic_order": "none"}, "run_times": {"this_property": ["Our DFT code, r²SCAN+rVV10 single point with Bader charges (12 atoms, 7×7×7 k-mesh): 18 s on 16 vCPUs (Intel Xeon)."]}}